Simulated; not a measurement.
{"material": "amorphous Zn₄₂Ga₃₀Sn₂₈ oxide", "nominal_atomic_percent": {"Ga": 12.35, "O": 58.85, "Sn": 11.52, "Zn": 17.28}, "how_its_cells_were_made": "The learned potential PET-MAD-S 1.6 cooled 6 melts of about 98 atoms (starting temperature 3200 to 3700 K) at 70 to 81 K/ps, with its pressure corrected to DFT's, to 45% of their starting temperature, and then to 300 K in a few ps. VASP, in r²SCAN+rVV10 without spin, then relaxed each glass's atoms and volume at 0 K. Springs kept the hot anions from pairing. So fast a quench leaves more disorder than a real glass has, and the composition may really crystallise or unmix.", "cells": 5, "density": {"method": "The volume that VASP's r²SCAN+rVV10 gave after the learned potential's quench.", "known_error": "It was 4% from the measured density (root mean square) in 45 oxide glasses and dense films.", "g_per_cm3": 5.8}, "thermal_conductivity": {"method": "Calculated by the harmonic theory of Allen and Feldman, in r²SCAN+rVV10 without spin, by our plane-wave PAW DFT code. That relaxed each cell's atoms again at its volume, to 0.003 eV/Å, and found its force constants by perturbation theory, at 500 eV and Γ. They were interpolated to 4×4×4 wavevectors, with the long-ranged forces of the Born charges. A mode's diffusivity sums its couplings to the others by the heat flux, and we gave that sum's delta function a Gaussian's standard deviation of 1 to 1.1 meV, which is four spacings of the lower half of the modes. The modes have Bose–Einstein statistics, and the structure is frozen at every temperature. Anharmonicity, the long free paths of sound waves, any electrons' heat and a film's interfaces are left out.", "known_error": "It usually reads low, and it failed its check on films. For about 55 bulk oxide glasses at room temperature, it gave a median 0.8 of the measured value, and 0.65 to 1.1 for eight in ten. About a quarter of those were measured as diffusivities, which we multiplied by our own heat capacities. For 19 oxide and nitride films the median was 0.8 too, but that range was 0.5 to 1.6, and it predicted the changes between one laboratory's films no better than assuming none. In–Zn and In–Ga–Zn oxides read 0.45 to 0.75, and no oxide of Hf or Zr could be checked. Other temperatures are nearly unchecked, and the cold values can be much lower still, as Si₃N₄'s was at 100 K.", "numerical_tests": "In tests on three to fourteen oxide cells each, other k-points, a higher cutoff or HSE06 moved the value at 300 K by under 2%. Twice the atoms moved Al₂O₃'s by 2%, and SiO₂'s by −1 ± 8%. VASP's force constants, with our own sum, agreed within 3% in two cells.", "at_300_k_w_per_m_k": 0.792, "its_standard_error_over_the_cells": 0.02, "by_cell_at_300_k_w_per_m_k": {"1": 0.841, "2": 0.82, "3": 0.808, "4": 0.747, "5": 0.746}, "thermal_diffusivity_at_300_k_mm2_per_s": 0.307, "by_temperature_w_per_m_k": {"100 K": 0.445, "150 K": 0.586, "200 K": 0.681, "250 K": 0.747, "300 K": 0.792, "400 K": 0.848, "500 K": 0.879, "600 K": 0.897}}, "minimum_thermal_conductivity": {"method": "Cahill and Pohl's formula, for comparison, with the speeds of sound from Voigt's averages of VASP's r²SCAN+rVV10 elastic constants. For those a learned potential proposed how the ions follow a strain.", "known_error": "For about 75 oxides and nitrides, the value at 300 K was a median 1.0 times the measured one, and 0.7 to 1.6 for eight in ten. Such cells' Young's moduli average about a fifth under the measured ones, so the speeds are probably a tenth low.", "longitudinal_and_transverse_speeds_km_per_s": [5.21, 2.69], "at_300_k_w_per_m_k": 0.98, "at_high_temperature_w_per_m_k": 1.1}, "thermodynamics": {"method": "Our harmonic sums over the same r²SCAN+rVV10 modes of our DFT code, at constant volume.", "known_error": "They weren't checked against measurements. They leave out anharmonicity, expansion, the glass transition and the configurational entropy.", "heat_capacity_j_per_g_k": {"100 K": 0.196, "150 K": 0.286, "200 K": 0.356, "250 K": 0.407, "300 K": 0.445, "400 K": 0.493, "500 K": 0.52, "600 K": 0.537}, "vibrational_entropy_at_300_k_j_per_k_and_mole_of_atoms": 21.0, "zero_point_energy_mev_per_atom": 65.5}, "vibrations": {"method": "Our sums over the same harmonic r²SCAN+rVV10 modes and Allen–Feldman diffusivities of our DFT code, with the cells pooled. A participation ratio is 1 where all atoms share a mode's energy equally.", "known_error": "They weren't checked against measurements. In four cells of various glasses, VASP's wavenumbers agreed within about 5 cm⁻¹ (root mean square). So small a cell describes the lowest band poorly, and overstates a localised mode's participation ratio.", "columns": ["per cent of the modes", "their mean diffusivity in mm²/s", "per cent of the conductivity at 300 K", "their mean participation ratio at Γ", "per cent of the infrared intensity at Γ, by the Born charges of every cell"], "by_wavenumber_per_cm": {"0 to 50": [1.6, 0.856, 5.8, 0.17, 0.2], "50 to 100": [8.6, 0.453, 16.4, 0.27, 1.2], "100 to 150": [11.4, 0.399, 18.7, 0.34, 1.7], "150 to 200": [10.0, 0.375, 15.1, 0.39, 3.7], "200 to 250": [8.9, 0.325, 11.2, 0.4, 5.0], "250 to 300": [8.0, 0.265, 7.8, 0.4, 6.9], "300 to 350": [6.6, 0.201, 4.6, 0.36, 8.6], "350 to 400": [5.5, 0.171, 3.0, 0.24, 10.4], "400 to 450": [5.5, 0.192, 3.2, 0.21, 12.4], "450 to 500": [5.4, 0.231, 3.5, 0.24, 13.8], "500 to 550": [5.7, 0.224, 3.3, 0.24, 10.0], "550 to 600": [5.9, 0.216, 2.9, 0.22, 9.2], "600 to 650": [5.3, 0.189, 2.1, 0.18, 6.5], "650 to 700": [4.9, 0.164, 1.5, 0.16, 4.9], "700 to 750": [3.9, 0.112, 0.7, 0.11, 3.4], "750 to 800": [2.2, 0.046, 0.2, 0.06, 1.5], "800 to 850": [0.6, 0.021, 0.0, 0.02, 0.6], "850 to 900": [0.1, 0.019, 0.0, 0.01, 0.1]}}, "dielectric_response": {"method": "Perturbation theory in r²SCAN+rVV10 by our DFT code, on a shifted 2×2×2 mesh, with the ions' part from the harmonic modes at Γ. One soft mode can dominate that part in a cell, so these are medians over every cell.", "known_error": "These weren't themselves checked against measurements. In 356 oxide cells both constants were a median 2% above those of a method in VASP, whose static constant erred by about 25% against measured oxides. That one was 1.6 to 1.8 times too high for five of nine films with much La or Zr, and only 0.4 to 0.6 of the four highest measured constants, those of Nb₂O₅, SrTa₂O₆, LaLuO₃ and a bismuth borate.", "electronic_dielectric_constant": 4.01, "static_dielectric_constant": 13.3, "mean_born_charges_e": {"Ga": 2.96, "O": -2.03, "Sn": 3.93, "Zn": 2.13}}, "notes_on_the_results": {"remarks": ["One melt gave no relaxation. The relaxation stalled."]}, "run_times": ["r²SCAN+rVV10 relaxation, perturbation theory with a field and Allen–Feldman sums in our DFT code, 5 runs (97 to 100 atoms): 518 to 700 s each on 16 vCPUs (AMD EPYC)."]}